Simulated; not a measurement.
{"formula": "KLiAgI3", "space_group": "P2_1/m", "property": "electric field gradients and quadrupole couplings", "method": {"name": "r²SCAN+rVV10", "program": "dft", "known_error": "In our tests on 74 crystals, 83 quadrupole couplings of various elements lay typically 10% from the measured ones, and within 25% four times in five, though small ones can be far off."}, "notes": ["The gradients are for atoms at rest. Vzz is the tensor's principal value of largest size. A coupling is the size of eQVzz/h, for the isotope's tabulated quadrupole moment Q (Stone, IAEA, INDC(NDS)-0833, 2021). A site's number counts its element's sites in the structure's order.", "Spin–orbit coupling is left out, which can move the gradients at and beside I. In our tests it moved some heavy elements' by next to nothing, and Bi's in Bi₂Se₃ by over half.", "The remaining notes are on the crystal's structure and ground state.", "r²SCAN+rVV10 puts Cu's and Ag's filled d levels too high, so such a compound's gap is typically 1 to 2 eV too narrow, and can close.", "With spin–orbit coupling a gap in r²SCAN+rVV10 is usually too narrow, so it needn't be nearer the real one than the gap without."], "caution": "Some of these results are doubtful; see the notes after them.", "values": {"sites": {"K": {"Vzz_1e21_V_per_m2": -0.182, "asymmetry": 0.39, "isotope": "39K", "quadrupole_coupling_size_MHz": 0.266, "highest_NQR_line_MHz": 0.136}, "Li": {"Vzz_1e21_V_per_m2": -0.037, "asymmetry": 0.75, "isotope": "7Li", "quadrupole_coupling_size_MHz": 0.036, "highest_NQR_line_MHz": 0.02}, "Ag": {"Vzz_1e21_V_per_m2": 2.77, "asymmetry": 0.67}, "I1": {"Vzz_1e21_V_per_m2": 2.6, "asymmetry": 0.84, "Vzz_axis": "along b", "isotope": "127I", "quadrupole_coupling_size_MHz": 43.3, "highest_NQR_line_MHz": 11.7}, "I2": {"Vzz_1e21_V_per_m2": 16.2, "asymmetry": 0.96, "Vzz_axis": "at 22° to its shortest bond (to Ag)", "isotope": "127I", "quadrupole_coupling_size_MHz": 269, "highest_NQR_line_MHz": 71.6}, "I3": {"Vzz_1e21_V_per_m2": -4.64, "asymmetry": 0.23, "Vzz_axis": "at 88° to its shortest bond (to Li)", "isotope": "127I", "quadrupole_coupling_size_MHz": 77.2, "highest_NQR_line_MHz": 22.9}}}, "structure": {"cell": {"a": 9.176, "b": 4.379, "c": 10.553, "beta": 106.26}, "sites": [["K", "2e", 0.1837, 0.25, 0.2258], ["Li", "2e", 0.1178, 0.25, 0.6175], ["Ag", "2e", 0.6151, 0.25, 0.0819], ["I", "2e", 0.1302, 0.25, 0.8798], ["I", "2e", 0.5289, 0.25, 0.7994], ["I", "2e", 0.7968, 0.25, 0.5012]], "relaxed_in": "r²SCAN+rVV10", "starting_structure": "a calculated one from the Alexandria database"}, "ground_state": {"method": "r²SCAN+rVV10", "program": "dft", "energy_above_hull_meV_per_atom": 34, "magnetic_order": "none"}, "notes_on_the_results": {"notes": ["By Löwdin's projections, I1's p orbital along the axis of Vzz holds 1.88 electrons, and the two across it 1.89 each on average; I2's p orbital along the axis of Vzz holds 1.79 electrons, and the two across it 1.87 each on average; I3's p orbital along the axis of Vzz holds 1.91 electrons, and the two across it 1.89 each on average. These counts move charge from anions to cations, so they compare only between sites with like neighbours, and to about 0.03 electron. In our tests an imbalance of under 0.2 electron followed the gradient poorly.", "Where the asymmetry is near 1, Vzz's sign and axis say little."]}, "run_times": {"this_property": ["r²SCAN+rVV10 single point with electric field gradients (12 atoms, 100 k-points): 13 s on 16 vCPUs (Intel Xeon).", "r²SCAN+rVV10 single point (12 atoms, 100 k-points): 26 s on 16 vCPUs (Intel Xeon).", "Together these used 10 vCPU-minutes."]}}